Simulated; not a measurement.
{"formula": "RbSrPu2I8", "space_group": "P2/m", "property": "orbital make-up of the electronic states", "method": {"name": "r²SCAN+U (U = 1 eV on Pu), with Löwdin's projections of the states", "program": "dft", "known_error": "We haven't tested it with a U on an f shell, and without a U another choice of orbitals often changes a share by 10 to 60% of itself, and typically moves a centre by 0.1 eV, or by 0.3 for an early metal's d and 0.7 for a metal's p."}, "notes": ["The DFT code projects the states on free atoms' orbitals, made orthogonal by Löwdin's method, and our own script averages over energy, so counts and shares are approximate.", "A shell's centre is the mean energy of the middle 80% of its filled states, over all its element's atoms, and its marks are the means around their 10% and 90% points. Its count includes its share of the bonds, so a formally empty shell has one too.", "Energies are from the Fermi level, and states are counted down to −12 eV, or −17 for Rb 4p, Pu 6d and I 5p. A shell may have gaps between its marks, so its centre is a mean and needn't be a level. Weight in a distant band can pull a mark far out, and the centre too.", "The U lowers the filled states of the shell that it acts on and raises the empty ones, so these figures depend on its size.", "In reality the 5f states of Pu are much changed by spin–orbit coupling and by correlation, which are left out, so their figures are only a rough guide.", "Densities of states are of both spins, and are converged to about 5%, except beside narrow peaks and in dips. Those at the Fermi level are averaged over about 0.1 eV, so beside a steep edge they take in its tail.", "The empty d shell of Rb isn't projected on, though those of Ca, Sr and Ba are. So the other atoms' figures take in part of that weight, and can read up to about a fifth higher than they would beside one of those three.", "The rest of the states lies in shells that aren't named, such as most elements' outer s, or in no orbital, as between the atoms. Most metals' empty p shells aren't projected on, so their neighbours' counts and shares take in part of that weight.", "The empty d shell of Sr is projected on for the shares, and not for the counts.", "The d shells of Sr and Pu are wide enough to take in part of the neighbours' states, so their weight in the filled states and at the Fermi level can be too high.", "These states are calculated without spin–orbit coupling, which would split I 5p and Rb 4p.", "The remaining notes are on the crystal's structure and ground state.", "In our tests, r²SCAN+U put plutonium's dihalides, Pu₂Cl₅ and Pu₂Br₅ 40 to 110 meV per atom below mixtures of the metal and the trihalide. That is doubtful, since a study of the phase diagram of Pu and PuCl₃ found no lower chloride (Los Alamos report LADC-5728).", "The ground state's moments on plutonium are the spins alone, without the orbital moments that spin–orbit coupling brings. The real moments on plutonium, and their order, may be quite different, and in many such metals they vanish.", "r²SCAN+U can choose the wrong magnetic order, or give one to a crystal that really has none."], "caution": "The crystal's structure or ground state is in some doubt; see the notes after the results.", "values": {"filled_shells": {"Rb 4p": {"electrons_per_atom": 6.0, "centre_eV": -11.89, "lower_mark_eV": -12.0, "upper_mark_eV": -11.8}, "Pu 6d": {"electrons_per_atom": 1.6, "centre_eV": null, "lower_mark_eV": null, "upper_mark_eV": -3.1}, "Pu 5f": {"electrons_per_atom": 5.6, "centre_eV": -1.39, "lower_mark_eV": -2.3, "upper_mark_eV": -0.6}, "I 5p": {"electrons_per_atom": 5.4, "centre_eV": -3.39, "lower_mark_eV": -4.3, "upper_mark_eV": -2.6}}, "states_at_the_fermi_level_per_eV_per_atom": 0.52, "mean_states_per_eV_per_atom_in_ranges_from_the_fermi_level": {"−1.5 to 0 eV": 0.33, "−0.3 to 0 eV": 0.28, "0 to 0.3 eV": 0.27, "0 to 1.5 eV": 0.19}, "shares_at_the_fermi_level_percent": {"Pu 5f": 95, "I 5p": 4, "the rest": 1}, "states_at_the_fermi_level_per_eV_per_atom_of_its_element": {"Sr 4d": 0.011, "Pu 6d": 0.015, "Pu 5f": 2.97, "I 5p": 0.029}}, "structure": {"cell": {"a": 7.492, "b": 9.779, "c": 7.936, "beta": 91.22}, "sites": [["Rb", "1a", 0, 0, 0], ["Sr", "1b", 0, 0.5, 0], ["Pu", "2l", 0.5, 0.2513, 0.5], ["I", "2m", 0.2673, 0, 0.6287], ["I", "2n", 0.2595, 0.5, 0.6502], ["I", "4o", 0.2646, 0.2699, 0.1658]], "relaxed_in": "r²SCAN+U (U = 1 eV on Pu)", "starting_structure": "a calculated one from the Alexandria database"}, "ground_state": {"method": "r²SCAN+U", "program": "dft", "energy_above_hull_meV_per_atom": 41, "magnetic_order": "ferromagnetic", "kind_of_order_is_decided_in_this_method": false}, "notes_on_the_results": {"notes": ["Part of Pu 6d lies far down, among the s bands, which pull its lower mark down to −13.6 eV, and can pull its centre too, which comes out at −5.39 eV, so neither is given as a value.", "Within 1.5 eV of the Fermi level the density of states, per eV and atom and averaged over about 0.1 eV, is highest (1.61) at −1.05 eV. It stays above half of that from −1.18 to −0.98 eV. Unaveraged, it is under 0.002, as in a gap or a very light band, from about −0.93 to −0.12 eV.", "The remaining notes are on the crystal's structure and ground state.", "The magnetic order is undecided, since the lowest states are too close to rank with confidence.", "The electrons with a U may settle in several states, and this is the lowest that a search found in this cell.", "The ground state's Fermi level lies about 0.1 eV above a gap of about 0.9 eV, with 1 electron between them for every 12 atoms, and about 0.1 eV below a gap of about 0.7 eV, with 1 hole between them for every 12 atoms.", "The crystal comes out as a metal with its U, which suits insulators: a U favours moments, and an order of charges or orbitals that would open a gap can be missed."]}, "run_times": {"this_property": ["r²SCAN+U single point with density of states, 2 runs (12 atoms, 100 k-points, 567-point k-mesh for the density of states, spin-polarised): 8.0 to 18 min each on 16 vCPUs (Intel Xeon).", "Of these, the runs added for the analysis of the shells (methods run: r²SCAN+U) used 2.1 vCPU-hours.", "Of these, the runs added for the analysis of the Fermi level (methods run: r²SCAN+U) used 4.8 vCPU-hours.", "A calculation may also rest on runs that weren't added for it."]}}